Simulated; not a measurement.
{"formula": "SnSi(PO4)2", "space_group": "C2/m", "property": "band gap under pressure", "method": {"name": "r²SCAN, from cells of slightly less and more volume with the shape and atoms relaxed, at 0 K", "program": "dft", "known_error": "In our tests of r²SCAN on nine mostly stiff crystals without moments, the gap's dE/d ln V was on average 1.0 eV from the measured one and its dE/dP 7 meV per GPa, though a soft crystal's error per GPa can be many times that."}, "notes": ["The slopes leave out spin–orbit coupling, which can change them.", "The remaining notes are on the crystal's structure and ground state.", "The gap in r²SCAN is typically 20 to 30% too narrow, by our tests."], "caution": "Some of these results are doubtful; see the notes after them.", "structure": {"cell": {"a": 7.768, "b": 4.988, "c": 7.259, "beta": 93.33}, "sites": [["Sn", "2a", 0, 0, 0], ["Si", "2c", 0, 0, 0.5], ["P", "4i", 0.3625, 0, 0.7018], ["O", "4i", 0.2191, 0, 0.5504], ["O", "4i", 0.3076, 0, 0.8981], ["O", "8j", 0.0237, 0.2477, 0.3245]], "relaxed_in": "r²SCAN", "starting_structure": "a calculated one from the Alexandria database"}, "values": {"gap_slope_with_pressure_meV_per_GPa": null, "gap_slope_with_log_volume_eV": null, "least_direct_gap_slope_with_log_volume_eV": null, "hydrostatic_bulk_modulus_GPa": 82.2}, "ground_state": {"method": "r²SCAN", "program": "dft", "energy_above_hull_meV_per_atom": 48, "band_gap_eV": 4.75, "band_gap_with_spin_orbit_eV": 4.69, "magnetic_order": "none"}, "notes_on_the_results": {"notes": ["With 2% less and more volume (steps of 0.02 in ln V), and the shape and atoms relaxed, the pressure changes by +1.71 and −1.57 GPa, which is a bulk modulus of 82.2 GPa. Each 1% of volume changes a by 0.42%, b by 0.08% and c by 0.47%, and the angles too.", "The r²SCAN gap changes by +34 meV when squeezed and by −53 meV when stretched. Those make no single slope. The squeezed side alone gives a dE/d ln V of −1.69 eV and the stretched side −2.67, and neither counts as a result.", "The least direct gap changes by +85 meV when squeezed and by −104 meV when stretched. Those make no single slope. The squeezed side alone gives a dE/d ln V of −4.26 eV and the stretched side −5.21, and neither counts as a result."]}, "run_times": {"this_property": ["r²SCAN relaxation in a fixed cell, 7 runs (12 atoms, 288 k-points): from 8 s (1 step) to 16 s (6 steps) on 16 vCPUs, summing to 78 s.", "r²SCAN single point with band energies, 3 runs (12 atoms, bands at 44 k-points): from 11 s (60 k-points) to 12 s (75 k-points) on 4 vCPUs (Intel Xeon), summing to 35 s.", "Together these used 23 vCPU-minutes."]}}